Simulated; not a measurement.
{"material": "Ni3Se2", "space_group": "R32 (155)", "method": "Plane-wave PAW DFT in our DFT code, on a perfect, fully ordered crystal, which may really be disordered, or stable only at another pressure or temperature. The main method, r²SCAN, relaxed it at 0 K within its space group, and searched its primitive cell for a lower electronic or magnetic state. Its Fermi surface is in r²SCAN, PBEsol, LAK (the meta-GGA of Lebeda, Aschebrock and Kümmel), HSE06 and r²SCAN with spin–orbit coupling, all from that structure and any moments, with no further search. Spin–orbit coupling is left out unless it's named. The interpolated bands were cut into sheets at a row of energies, for a thermal mean at 295 K, and Chambers's formula was summed over the electrons' semiclassical orbits on them, without magnetic breakdown. Except in any section on phonons, the scattering isn't calculated. Every state is assumed to have either the same mean free path λ or the same relaxation time, whose size then cancels from the weak-field Hall coefficient.", "definitions": "The Hall tensor R is that of E = (R B) × J, and is negative for electrons. Its mean is a third of its trace. The Hall density is 1/|eR|, from that mean, and counts the carriers only for a single round pocket. ρλ is the resistivity times an equal path, and its mean is that of the mean conductivity. The Hall mobility is the size of the mean R over the mean resistivity, so in an anisotropic metal it mixes directions. It's left out where the anisotropy is extreme, or puts it above the mobility for every choice of axes. The ballistic conductance is per area of the named plane. x lies along a, y in the plane of a and b, and z at right angles to both.", "tests": "Our tests, as shares of a Hall tensor's largest component (or of 0.5e-10 m³/C, if that is more), for assumed scattering: in the main method, finer meshes and sheets moved about 4,000 metals' tensors at 0 K by a median 0.3%, about one in 100 by over 10%, and the worst by 56%. Our own sum over the triangles stands in for the orbits where the usual sheets failed, where ρλ differs over tenfold between directions, or where the tensors at 0 and 295 K lie very far apart. In PBEsol, VASP with BoltzTraP2 repeated 131 cells of up to 8 atoms within a median 2.5% for equal paths and 5% for equal times, though a tenth were over about 20% off, and the worst 73%. The finer settings moved the mean transverse magnetoresistance at 100 T nm by a median 0.3% of itself and up to 20%, where it's over 0.001%. HSE06's k-mesh is twice as coarse as the others', and neither it nor the phonons' meshes were tested.", "lab_check": "Our Hall coefficients missed their lab check, which was fixed beforehand for equal paths. In 15 nonmagnetic compounds at room temperature, two of them silicides and none an aluminide, the main method's differed from the measured ones by a median 59%, with one sign wrong, and 5 of 14 elements' signs were wrong too. For equal times the compounds' differed by 57%, with no sign wrong. With the phonons' own scattering they differed by 39%, with no sign wrong, in the 14 that gave a value. Most of the measurements are of films or were read off figures, and three doubtful ones were left out. Other studies of three of our worst misses, which we looked for only afterwards, differ from those used by up to tenfold and lie nearer to ours, so these figures may overstate our errors up to twofold.", "doubts": ["Some of these results are doubtful; see the notes after them."], "with_the_phonons'_scattering": "Its phonons weren't calculated, so its stability is unchecked too.", "Hall_coefficient_at_295_K_for_assumed_scattering_1e-10_m3_C": {"r²SCAN": {"equal_mean_free_paths": {"field along a": -1.02, "field along c": -1.33, "mean": -1.12}, "equal_relaxation_times": {"field along a": -1.8, "field along c": -1.23, "mean": -1.61}}, "PBEsol": {"equal_mean_free_paths": {"field along a": -0.944, "field along c": -1.23, "mean": -1.04}, "equal_relaxation_times": {"field along a": -1.85, "field along c": -1.06, "mean": -1.59}}, "LAK": {"equal_mean_free_paths": {"field along a": -1.22, "field along c": -1.41, "mean": -1.28}, "equal_relaxation_times": {"field along a": -1.66, "field along c": -1.26, "mean": -1.53}}, "HSE06": {"equal_mean_free_paths": {"field along a": -1.46, "field along c": -1.65, "mean": -1.52}, "equal_relaxation_times": {"field along a": -2.12, "field along c": -2.02, "mean": -2.08}}, "r²SCAN with spin–orbit coupling": {"equal_mean_free_paths": {"field along a": -1.05, "field along c": -1.3, "mean": -1.13}, "equal_relaxation_times": {"field along a": -1.81, "field along c": -1.28, "mean": -1.63}}}, "its_mean_for_equal_paths": {"sign": "All 5 methods with a value have it negative, though they share that assumption.", "range_across_methods_1e-10_m3_C": 0.48, "as_percent_of_their_mean_size": 39.0}, "from_that_mean": {"r²SCAN": {"sign": "as of electrons", "Hall_density_1e22_per_cm3": 5.56, "Hall_density_per_atom": 0.827, "Hall_mobility_for_each_nm_of_path_cm2_V_s": 0.618}, "PBEsol": {"sign": "as of electrons", "Hall_density_1e22_per_cm3": 6.01, "Hall_density_per_atom": 0.894, "Hall_mobility_for_each_nm_of_path_cm2_V_s": 0.548}, "LAK": {"sign": "as of electrons", "Hall_density_1e22_per_cm3": 4.88, "Hall_density_per_atom": 0.725, "Hall_mobility_for_each_nm_of_path_cm2_V_s": 0.733}, "HSE06": {"sign": "as of electrons", "Hall_density_1e22_per_cm3": 4.1, "Hall_density_per_atom": 0.61, "Hall_mobility_for_each_nm_of_path_cm2_V_s": 0.944}, "r²SCAN with spin–orbit coupling": {"sign": "as of electrons", "Hall_density_1e22_per_cm3": 5.51, "Hall_density_per_atom": 0.82, "Hall_mobility_for_each_nm_of_path_cm2_V_s": 0.623}}, "by_band_in_r²SCAN_for_equal_paths": {"about": "The bands near the Fermi level, upwards in energy, but for those with next to no part. Two that a screw axis sticks together on a face of the zone count as one.", "bands": [{"percent_of_the_conductivity": 47.4, "part_of_the_mean_Hall_coefficient_1e-10_m3_C": 2.44}, {"percent_of_the_conductivity": 39.8, "part_of_the_mean_Hall_coefficient_1e-10_m3_C": -2.34}, {"percent_of_the_conductivity": 12.9, "part_of_the_mean_Hall_coefficient_1e-10_m3_C": -1.22}]}, "magnetoresistance": {"about": "The rise of the resistivity in a field, in % and to no finer than 0.001, for equal paths. It depends only on the field times the path. A mean is over fields and currents along x, y and z. These values have no lab check.", "transverse_mean": {"r²SCAN": {"100 T nm": 0.47, "1000 T nm": 19.0}, "PBEsol": {"100 T nm": 0.54, "1000 T nm": 21.0}, "LAK": {"100 T nm": 0.4, "1000 T nm": 18.0}, "HSE06": {"100 T nm": 0.45, "1000 T nm": 17.0}, "r²SCAN with spin–orbit coupling": {"100 T nm": 0.48, "1000 T nm": 19.0}}, "longitudinal_mean": {"r²SCAN": {"100 T nm": 0.14, "1000 T nm": 5.1}, "PBEsol": {"100 T nm": 0.18, "1000 T nm": 5.8}, "LAK": {"100 T nm": 0.12, "1000 T nm": 5.5}, "HSE06": {"100 T nm": 0.15, "1000 T nm": 6.8}, "r²SCAN with spin–orbit coupling": {"100 T nm": 0.15, "1000 T nm": 5.2}}, "in_r²SCAN_at_100_T_nm": {"field along x": {"current along x": 0.14, "current along y": 0.38, "current along z": 0.32}, "field along y": {"current along x": 0.38, "current along y": 0.15, "current along z": 0.32}, "field along z": {"current along x": 0.7, "current along y": 0.7, "current along z": 0.13}}}, "Fermi_surface": {"r²SCAN": {"rho_lambda_1e-16_ohm_m2": {"along a": 18.1, "along c": 18.4, "mean": 18.2}, "mean_speed_1e5_m_s": 4.03, "ballistic_conductance_1e15_S_m2": {"(0001)": 0.386, "(10-10)": 0.409, "(11-20)": 0.407, "(10-11)": 0.414}}, "PBEsol": {"rho_lambda_1e-16_ohm_m2": {"along a": 18.9, "along c": 19.0, "mean": 18.9}, "mean_speed_1e5_m_s": 3.93, "ballistic_conductance_1e15_S_m2": {"(0001)": 0.373, "(10-10)": 0.39, "(11-20)": 0.389, "(10-11)": 0.397}}, "LAK": {"rho_lambda_1e-16_ohm_m2": {"along a": 17.1, "along c": 18.1, "mean": 17.5}, "mean_speed_1e5_m_s": 4.03, "ballistic_conductance_1e15_S_m2": {"(0001)": 0.396, "(10-10)": 0.43, "(11-20)": 0.427, "(10-11)": 0.431}}, "HSE06": {"rho_lambda_1e-16_ohm_m2": {"along a": 15.6, "along c": 17.2, "mean": 16.1}, "mean_speed_1e5_m_s": 5.49, "ballistic_conductance_1e15_S_m2": {"(0001)": 0.418, "(10-10)": 0.466, "(11-20)": 0.462, "(10-11)": 0.469}}, "r²SCAN with spin–orbit coupling": {"rho_lambda_1e-16_ohm_m2": {"along a": 18.1, "along c": 18.4, "mean": 18.2}, "mean_speed_1e5_m_s": 4.01, "ballistic_conductance_1e15_S_m2": {"(0001)": 0.386, "(10-10)": 0.409, "(11-20)": 0.407, "(10-11)": 0.414}}}, "at_0_K": {"Hall_coefficient_1e-10_m3_C": {"r²SCAN": {"equal_mean_free_paths": {"field along a": -0.894, "field along c": -1.24, "mean": -1.01}, "equal_relaxation_times": {"field along a": -1.8, "field along c": -1.17, "mean": -1.59}}}, "largest_change_of_a_component_with_finer_meshes_and_sheets_in_r²SCAN": {"equal_mean_free_paths": {"1e-10_m3_C": 0.001, "percent_of_the_largest_component": 0.1}, "equal_relaxation_times": {"1e-10_m3_C": 0.005, "percent_of_the_largest_component": 0.3}}}, "copper_calculated_likewise": {"Hall_coefficient_at_295_K_1e-10_m3_C": {"with_the_phonons'_scattering": {"r²SCAN": -0.399, "PBEsol": -0.389, "RPBE": -0.477}, "equal_mean_free_paths": {"r²SCAN": -0.357, "PBEsol": -0.358, "LAK": -0.35, "HSE06": -0.375}, "equal_relaxation_times": {"r²SCAN": -0.452, "PBEsol": -0.453, "LAK": -0.444, "HSE06": -0.472}}, "transverse_magnetoresistance_at_100_T_nm_percent": {"r²SCAN": 0.027, "PBEsol": 0.027, "LAK": 0.027, "HSE06": 0.028}}, "structure_in_r²SCAN": {"conventional_cell": {"lengths_A": [5.9789, 5.9789, 7.2047], "angles_deg": [90.0, 90.0, 120.0]}, "primitive_vectors_A": [[2.9895, 1.726, 2.4016], [-2.9895, 1.726, 2.4016], [0.0, -3.4519, 2.4016]], "fractional_sites": [["Ni", 0.2473, 0.7527, 0.0], ["Ni", 0.0, 0.2473, 0.7527], ["Ni", 0.7527, 0.0, 0.2473], ["Se", 0.2573, 0.2573, 0.2573], ["Se", 0.7427, 0.7427, 0.7427]]}, "notes_on_the_results": {"doubts": ["In HSE06 the program warned of a possible lower state, with a gap or unpaired spins, though true metals can get that warning too. None was searched for.", "In r²SCAN its bands' parts of the mean Hall coefficient for equal paths nearly cancel, so unequal scattering could change even its sign."]}, "run_times": ["r²SCAN relaxation of the crystal, with a search for lower electronic states, in our DFT code (5 atoms): 409 s on 16 vCPUs (Intel Xeon).", "r²SCAN Fermi sheets at 295 K, with their orbits in a magnetic field, in our DFT code (5 atoms): 39 s on 16 vCPUs (Intel Xeon).", "r²SCAN Fermi sheets at 0 K, with their orbits in a magnetic field, in our DFT code, 2 runs (5 atoms): 15 to 32 s each on 16 vCPUs (AMD EPYC).", "PBEsol Fermi sheets at 295 K, with their orbits in a magnetic field, in our DFT code (5 atoms): 24 s on 16 vCPUs (AMD EPYC).", "LAK Fermi sheets at 295 K, with their orbits in a magnetic field, in our DFT code (5 atoms): 26 s on 16 vCPUs (AMD EPYC).", "HSE06 Fermi sheets at 295 K, with their orbits in a magnetic field, in our DFT code (5 atoms): 97 s on 16 vCPUs (AMD EPYC).", "r²SCAN with spin–orbit coupling Fermi sheets at 295 K, with their orbits in a magnetic field, in our DFT code (5 atoms): 71 s on 16 vCPUs (AMD EPYC)."]}